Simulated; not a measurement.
{"formula": "GdCoC", "space_group": "P4_2/mmc", "property": "relaxed structure and formation energy", "method": {"name": "r²SCAN", "program": "dft", "known_error": "On magnetic metals in our tests, it missed measured formation enthalpies by 0.08 eV per atom and volumes by 2% on average. Its competing phases and elements may have used any of our builds. Put on one zero, their energies agreed within 0.13 meV per atom in nine of ten, but about one magnetic run in fifty ended in another state."}, "notes": ["A learned potential took the relaxation's first steps, and DFT finished it. No distortion of lower symmetry was looked for, except any that an order of spins or orbitals brings, so the crystal may be unstable against one.", "The hull is built from a list of measured and predicted phases of these elements, in the same method. Most of those were relaxed by a learned potential and then loosely by DFT, which in a few left the potential's cell as it was.", "In our tests the cohesive energies of 22 transition metals missed by 0.4 eV per atom on average, and a compound carries its elements' errors in proportion.", "The states at the Fermi level are averaged over about 0.1 eV.", "Our list of phases has no other structure of this formula, so none was compared.", "r²SCAN puts the magnetic metals Cr, Fe and Co too low in energy beside many of their compounds, so one that has been made can seem unstable, most of all where that element is among its competing phases. In our tests, the formation energies of CoSb, Co₂P, Zr₂Co, HfCo₂, FeGe, FeSi and Cr₃Si lay about 0.1 to 0.2 eV per atom above measured ones, but those of Pt's alloys with Cr or Fe (CrPt₃, FePt, FePt₃ and Fe₃Pt) lay about as far below.", "r²SCAN can give a metal moments that are too large, or that the real one lacks, and can choose the wrong order."], "structure": {"cell": {"a": 3.643, "c": 7.082}, "sites": [["Gd", "2e", 0, 0, 0.25], ["Co", "2b", 0.5, 0.5, 0], ["C", "2c", 0, 0.5, 0]], "relaxed_in": "r²SCAN", "before_relaxation": {"source": "a calculated one from the Materials Project", "space_group": "P4_2/mmc", "cell": {"a": 3.645, "c": 7.057}, "sites": [["Gd", "2e", 0, 0, 0.25], ["Co", "2b", 0.5, 0.5, 0], ["C", "2c", 0, 0.5, 0]]}}, "values": {"formation_energy_eV_per_atom": -0.286, "energy_above_hull_meV_per_atom": 0, "cohesive_energy_eV_per_atom": 5.74, "band_gap_eV": 0.0, "states_at_fermi_level_per_eV_per_atom": 0.49, "unenhanced_sommerfeld_coefficient_mJ_per_K2_per_mol_of_atoms": 1.16, "density_g_per_cm3": 8.06, "volume_Å3_per_atom": 15.66, "magnetic_order": "antiferromagnetic", "kind_of_order_is_decided_in_this_method": true, "net_moment_μB_per_formula_unit": 0.0, "dimensions_of_bonding": 3, "is_polar": false, "nearest_neighbours_Å": {"Co–C": 1.82, "Gd–C": 2.54}, "neighbours": {"Gd": "4 C at 2.54 Å, 8 Co at 3.13 Å and 6 Gd (2 at 3.54 and 4 at 3.64 Å) [GdC₄ tetrahedron, angles 92 to 119°]", "Co": "2 C at 1.82 Å (180° apart) and 8 Gd at 3.13 Å", "C": "2 Co at 1.82 Å (180° apart) and 4 Gd at 2.54 Å [CCo₂Gd₄ octahedron]"}, "shortest_distances_of_other_pairs_Å": {"Co–Co": 3.54}, "lowest_mixture_of_other_formulas": [{"formula": "GdCoC2", "space_group": "Cc", "share_of_atoms": 0.478, "formation_energy_eV_per_atom": -0.346, "structure_is_by_analogy": true}, {"formula": "Gd2C", "space_group": "R-3m", "share_of_atoms": 0.283, "formation_energy_eV_per_atom": -0.334, "structure_is_from": "the Materials Project"}, {"formula": "Gd2Co17", "space_group": "R-3m", "share_of_atoms": 0.239, "formation_energy_eV_per_atom": -0.062}], "energy_above_that_mixture_meV_per_atom": -11}, "notes_on_the_results": {"notes": ["Through its 4 C, Gd shares edges with 2 Gd, and corners with 8 Gd (Gd–C–Gd 92 to 180°). That count leaves out Co.", "The formation energy is relative to ferromagnetic hcp Gd, ferromagnetic fcc Co (lower in r²SCAN than its usual form) and graphite.", "The relaxed crystal is itself among the listed phases, one from the Materials Project, and the Materials Project or the COD lists a sample in its space group."]}, "run_times": {"relaxation_and_ground_state": ["r²SCAN single point, 9 runs (spin-polarised): from 8 s (6 atoms, 100 k-points) to 24 s (6 atoms, 486 k-points, light settings) on 4 vCPUs (AMD EPYC), summing to 2.3 min.", "r²SCAN single point, 6 runs (12 atoms, spin-polarised): from 9 s (256 k-points, light settings) to 16 s (490 k-points) on 16 vCPUs (AMD EPYC), summing to 75 s.", "r²SCAN relaxation, 4 runs (spin-polarised, 5 steps): from 9 s (12 atoms, 200 k-points) to 29 s (12 atoms, 224 k-points) on 16 vCPUs (AMD EPYC), summing to 69 s.", "r²SCAN single point (6 atoms, 486 k-points, spin-polarised, light settings): 2.7 min on 4 vCPUs (AMD EPYC).", "r²SCAN single point with band energies (12 atoms, 490 k-points, bands at 188 k-points, spin-polarised): 23 s on 16 vCPUs (AMD EPYC).", "Together these used 64 vCPU-minutes."]}}